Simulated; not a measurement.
{"material": "amorphous Ta₂O₅ on InP", "family": "amorphous insulators on silicon, germanium and other cubic channels", "design": {"channel": "InP", "host": "Ta", "guest": "Ta", "share": 0.1, "nitrogen": 0}, "what": "one periodic stack of amorphous Ta₂O₅ and InP(001), with two interfaces", "formula": "In48Ta38O107P40", "method": "A stack is periodic, with two abrupt interfaces on InP(001), and has no native oxide, interlayer, hydrogen or fixed charge. Both of the channel's faces end in In. The insulator has just enough extra anions to take the electrons of the faces' cut bonds. The insulator was melted and quenched between the faces by the learned potential PET-MAD, with every mass set to 25 u, under restraints that keep the channel whole, its back bonds free of anions, the anions apart and the film unpolarised. Then r²SCAN relaxed it for up to about eight steps at one k-point, with the channel's inner planes held, and lined up the two sides by the potentials at their atoms. The insulator's edges are medians over 6 cells of the glass alone, which PET-MAD quenched and r²SCAN relaxed. They are from PBE0 with 1/ε∞ of exact exchange, in one snapshot of PET-MAD's zero-point and 300 K vibrations. The channel's edges are HSE06's at r²SCAN's lattice, with the valence edge raised as spin–orbit coupling raises r²SCAN's. The code is our DFT code, but for the channel's lattice and spin–orbit shift and the glass's ε∞, which are VASP's.", "check_against_measurements": {"summary": "This method failed its check, against internal photoemission from one group on 12 channels and photoemission from seven groups on silicon. Between channels, a change in the insulator's conduction edge over the channel's valence edge was 0.68 eV off (root mean square), where 0.5 was allowed and predicting no change gives 0.70. A change of insulator was 0.69 eV off for electrons, against 0.64, and 0.87 for holes, against 0.92. Without silica, both were about twice as far off as predicting no change. Against internal photoemission, the conduction edges of insulators other than silica lay 0.5 eV too low on silicon, on average, and 0.5 eV too high on germanium. Barriers for holes were 0.7 eV too high on average, and Al₂O₃'s and HfO₂'s on silicon 0.9 to 2.3 eV too high. Nine of the alloy channels weren't compared, SiGe among them. The channel's gap, which the barrier for electrons subtracts, is unchecked, as are the density, the permittivity and the bonds.", "properties": {}}, "caveats": ["The potential feels no long-range field, and it sets where the ions near the interface end up, and so the interface's dipole. Melting eight pairs again in r²SCAN moved their mean barriers by up to 0.7 eV, and the standard errors leave that out.", "A stack has a gap if r²SCAN gives it over 0.3 eV at its one k-point. The others are averaged in, and the mean is unsound if they are the majority.", "By our own rule, a cell is partly crystallised if its cations' strongest Bragg peak is over half a perfect crystal's. Glassy ones have 0.15 to 0.4 of it, and some lie between.", "The hybrid's gaps of these glasses can miss those of real films by about 2 eV either way. Silica's is 9.9 eV against a measured 8.9 (Afanas'ev and Stesmans, 2000)."], "this_stack": {"electron_barrier_ev": 1.823, "hole_barrier_ev": 2.527, "r2scan_gap_at_one_k_point_ev": 1.704}, "mean_of_all_stacks": {"electron_barrier_ev": 1.889, "hole_barrier_ev": 2.46, "percent_with_a_gap": 100.0}, "partly_crystallised": false, "strongest_bragg_peak_of_the_cations": 0.235, "mean_atom_of_the_channel_faces": {"bonds_to_insulator_anions": 2.5, "bonds_to_insulator_cations": 0.0, "bonds_along_the_face": 0.0, "share_with_under_four_bonds": 0.0}, "largest_force_left_ev_angstrom": 0.226, "quench_ps": 13.8, "structure_from_learned_potential": {"lattice_angstrom": [[11.81, 0.0, 0.0], [0.0, 11.81, 0.0], [0.0, 0.0, 32.528]], "sites_fractional": [["In", 0.0113, 0.0308, 0.4507], ["In", 0.2913, 0.2711, 0.4609], ["In", 0.0456, 0.5295, 0.4592], ["In", 0.267, 0.774, 0.4544], ["In", 0.5082, 0.0256, 0.4543], ["In", 0.7492, 0.241, 0.4538], ["In", 0.5101, 0.4893, 0.4525], ["In", 0.7292, 0.7192, 0.4467], ["P", 0.1395, 0.3807, 0.4135], ["P", 0.3766, 0.1371, 0.4068], ["P", 0.1271, 0.8853, 0.4089], ["P", 0.3813, 0.6283, 0.4119], ["P", 0.6349, 0.375, 0.4056], ["P", 0.873, 0.1336, 0.4031], ["P", 0.6251, 0.8807, 0.4111], ["P", 0.8878, 0.6199, 0.4104], ["In", 0.0078, 0.2615, 0.364], ["In", 0.2532, 0.0052, 0.363], ["In", 0.0027, 0.7553, 0.3642], ["In", 0.2547, 0.5056, 0.3643], ["In", 0.5049, 0.2561, 0.3619], ["In", 0.7504, 0.9997, 0.3625], ["In", 0.5011, 0.7527, 0.3641], ["In", 0.7568, 0.5027, 0.3626], ["P", 0.125, 0.125, 0.3177], ["P", 0.375, 0.375, 0.3177], ["P", 0.125, 0.625, 0.3177], ["P", 0.375, 0.875, 0.3177], ["P", 0.625, 0.125, 0.3177], ["P", 0.875, 0.375, 0.3177], ["P", 0.625, 0.625, 0.3177], ["P", 0.875, 0.875, 0.3177], ["In", 0.0, 0.0, 0.2723], ["In", 0.25, 0.25, 0.2723], ["In", 0.0, 0.5, 0.2723], ["In", 0.25, 0.75, 0.2723], ["In", 0.5, 0.0, 0.2723], ["In", 0.75, 0.25, 0.2723], ["In", 0.5, 0.5, 0.2723], ["In", 0.75, 0.75, 0.2723], ["P", 0.125, 0.375, 0.2269], ["P", 0.375, 0.125, 0.2269], ["P", 0.125, 0.875, 0.2269], ["P", 0.375, 0.625, 0.2269], ["P", 0.625, 0.375, 0.2269], ["P", 0.875, 0.125, 0.2269], ["P", 0.625, 0.875, 0.2269], ["P", 0.875, 0.625, 0.2269], ["In", 0.0, 0.25, 0.1815], ["In", 0.25, 0.0, 0.1815], ["In", 0.0, 0.75, 0.1815], ["In", 0.25, 0.5, 0.1815], ["In", 0.5, 0.25, 0.1815], ["In", 0.75, 0.0, 0.1815], ["In", 0.5, 0.75, 0.1815], ["In", 0.75, 0.5, 0.1815], ["P", 0.125, 0.125, 0.1361], ["P", 0.375, 0.375, 0.1361], ["P", 0.125, 0.625, 0.1361], ["P", 0.375, 0.875, 0.1361], ["P", 0.625, 0.125, 0.1361], ["P", 0.875, 0.375, 0.1361], ["P", 0.625, 0.625, 0.1361], ["P", 0.875, 0.875, 0.1361], ["In", 0.0034, 0.9928, 0.0892], ["In", 0.2484, 0.2521, 0.0923], ["In", 0.991, 0.5095, 0.0891], ["In", 0.2459, 0.755, 0.0921], ["In", 0.4928, 0.0045, 0.092], ["In", 0.7479, 0.2515, 0.0925], ["In", 0.5073, 0.4942, 0.0889], ["In", 0.7485, 0.7484, 0.0886], ["P", 0.1258, 0.3815, 0.0474], ["P", 0.3681, 0.1288, 0.0467], ["P", 0.1288, 0.8692, 0.0411], ["P", 0.3806, 0.6374, 0.0508], ["P", 0.6199, 0.3515, 0.0425], ["P", 0.8671, 0.1211, 0.0482], ["P", 0.6099, 0.8728, 0.0492], ["P", 0.8612, 0.6161, 0.037], ["In", 0.0038, 0.2448, 0.0093], ["In", 0.2566, 0.0092, 0.9958], ["In", 0.991, 0.7502, 0.9955], ["In", 0.2668, 0.5032, 0.0087], ["In", 0.4762, 0.2344, 0.9889], ["In", 0.7078, 0.0253, 0.0079], ["In", 0.4891, 0.7591, 0.9955], ["In", 0.7547, 0.4438, 0.9918], ["O", 0.2103, 0.9514, 0.8329], ["O", 0.7119, 0.3093, 0.9348], ["O", 0.0552, 0.7835, 0.8706], ["Ta", 0.8582, 0.2555, 0.9179], ["Ta", 0.8366, 0.6473, 0.6059], ["O", 0.4405, 0.3498, 0.4837], ["O", 0.9835, 0.665, 0.5874], ["O", 0.3822, 0.9462, 0.7623], ["O", 0.3695, 0.9211, 0.4744], ["Ta", 0.3106, 0.1748, 0.6939], ["O", 0.6023, 0.1662, 0.482], ["O", 0.7904, 0.3642, 0.4955], ["O", 0.515, 0.7963, 0.5306], ["O", 0.5754, 0.0864, 0.971], ["O", 0.035, 0.0389, 0.6574], ["O", 0.7978, 0.5251, 0.5654], ["O", 0.1874, 0.9495, 0.9356], ["Ta", 0.2377, 0.5633, 0.8951], ["Ta", 0.7361, 0.4064, 0.6544], ["O", 0.2037, 0.839, 0.5188], ["Ta", 0.6092, 0.2759, 0.8866], ["O", 0.6987, 0.7175, 0.5859], ["O", 0.2891, 0.0064, 0.6916], ["O", 0.4787, 0.5371, 0.7946], ["O", 0.3397, 0.3348, 0.7894], ["O", 0.288, 0.5654, 0.7391], ["Ta", 0.6088, 0.6854, 0.5368], ["O", 0.3824, 0.1059, 0.8223], ["O", 0.6879, 0.0559, 0.6354], ["Ta", 0.3671, 0.434, 0.8314], ["Ta", 0.2108, 0.726, 0.6369], ["Ta", 0.7217, 0.8337, 0.9262], ["O", 0.1353, 0.2228, 0.8312], ["O", 0.5625, 0.3286, 0.7617], ["O", 0.5039, 0.3235, 0.9271], ["O", 0.0192, 0.6511, 0.9436], ["O", 0.564, 0.1295, 0.5672], ["O", 0.4078, 0.9059, 0.9709], ["O", 0.1021, 0.1154, 0.9796], ["O", 0.3588, 0.7779, 0.8141], ["O", 0.9813, 0.8123, 0.5279], ["O", 0.8969, 0.3812, 0.8814], ["O", 0.6236, 0.4727, 0.624], ["Ta", 0.4603, 0.0105, 0.9304], ["O", 0.1531, 0.0641, 0.4949], ["Ta", 0.1598, 0.0516, 0.6134], ["O", 0.4035, 0.5119, 0.8888], ["Ta", 0.8357, 0.8898, 0.5262], ["O", 0.8262, 0.7208, 0.9086], ["O", 0.4109, 0.3175, 0.5661], ["O", 0.8804, 0.5819, 0.8473], ["O", 0.0809, 0.5292, 0.8783], ["Ta", 0.352, 0.4909, 0.6891], ["O", 0.2489, 0.723, 0.8965], ["O", 0.3331, 0.8052, 0.659], ["Ta", 0.6667, 0.0232, 0.8567], ["Ta", 0.0538, 0.2268, 0.5284], ["O", 0.7863, 0.1934, 0.5558], ["O", 0.7183, 0.5243, 0.7904], ["O", 0.6883, 0.3984, 0.8592], ["Ta", 0.8, 0.3677, 0.5525], ["O", 0.8278, 0.5509, 0.6504], ["O", 0.6544, 0.2686, 0.6671], ["O", 0.7777, 0.9017, 0.9716], ["O", 0.5927, 0.9286, 0.9065], ["O", 0.0275, 0.2372, 0.9019], ["O", 0.7521, 0.0127, 0.8057], ["O", 0.3839, 0.1256, 0.5097], ["O", 0.22, 0.5115, 0.9468], ["Ta", 0.0244, 0.0319, 0.9374], ["Ta", 0.7177, 0.0673, 0.5764], ["O", 0.754, 0.7544, 0.5096], ["O", 0.0529, 0.0043, 0.879], ["O", 0.824, 0.3378, 0.6153], ["O", 0.1504, 0.1759, 0.7132], ["O", 0.4078, 0.1644, 0.7418], ["Ta", 0.0651, 0.3541, 0.8604], ["O", 0.6137, 0.1656, 0.8121], ["O", 0.4244, 0.7465, 0.7351], ["O", 0.9289, 0.1267, 0.8152], ["Ta", 0.5004, 0.4376, 0.587], ["O", 0.9855, 0.3963, 0.8145], ["O", 0.9674, 0.183, 0.4848], ["O", 0.4081, 0.4076, 0.9882], ["O", 0.4546, 0.162, 0.664], ["O", 0.484, 0.3239, 0.8459], ["O", 0.7288, 0.4406, 0.7134], ["O", 0.614, 0.6116, 0.4806], ["Ta", 0.3713, 0.6502, 0.778], ["O", 0.8691, 0.9585, 0.478], ["O", 0.6198, 0.3525, 0.5532], ["O", 0.8844, 0.1097, 0.9438], ["Ta", 0.2716, 0.9816, 0.5175], ["Ta", 0.0304, 0.0719, 0.7197], ["Ta", 0.5016, 0.2269, 0.5281], ["Ta", 0.3985, 0.8938, 0.7071], ["O", 0.6868, 0.9665, 0.5324], ["O", 0.2025, 0.686, 0.5807], ["O", 0.8656, 0.7948, 0.6395], ["O", 0.0815, 0.7363, 0.6731], ["O", 0.0712, 0.1211, 0.5741], ["O", 0.4128, 0.6272, 0.9602], ["O", 0.9707, 0.9136, 0.7133], ["O", 0.281, 0.5747, 0.8247], ["O", 0.2367, 0.1675, 0.6378], ["Ta", 0.3887, 0.9395, 0.8205], ["O", 0.0083, 0.5658, 0.519], ["O", 0.2759, 0.0052, 0.5755], ["O", 0.2465, 0.585, 0.6591], ["O", 0.5452, 0.9385, 0.8294], ["O", 0.2329, 0.3957, 0.8655], ["O", 0.3636, 0.9332, 0.8857], ["Ta", 0.0865, 0.6954, 0.5369], ["O", 0.9653, 0.3415, 0.5496], ["O", 0.5311, 0.961, 0.6918], ["O", 0.5012, 0.5203, 0.7111], ["O", 0.3629, 0.1254, 0.9484], ["O", 0.1829, 0.297, 0.5101], ["Ta", 0.7769, 0.1505, 0.778], ["Ta", 0.966, 0.6636, 0.8894], ["Ta", 0.9931, 0.8637, 0.6596], ["O", 0.6129, 0.7467, 0.9511], ["O", 0.8969, 0.3386, 0.9697], ["Ta", 0.4637, 0.2154, 0.7936], ["O", 0.8996, 0.1442, 0.7347], ["O", 0.3084, 0.3433, 0.6967], ["O", 0.4093, 0.4635, 0.6339], ["O", 0.793, 0.3027, 0.7932], ["Ta", 0.4784, 0.4926, 0.9442], ["O", 0.7814, 0.9353, 0.8799], ["Ta", 0.6133, 0.468, 0.7508], ["Ta", 0.8173, 0.4418, 0.8276], ["O", 0.984, 0.8976, 0.9579], ["O", 0.6774, 0.1239, 0.7312], ["Ta", 0.6036, 0.1193, 0.6789], ["O", 0.0922, 0.025, 0.7706], ["Ta", 0.1952, 0.8753, 0.8848], ["O", 0.5004, 0.5669, 0.5549], ["O", 0.1258, 0.8824, 0.6203], ["O", 0.7521, 0.1743, 0.8782], ["Ta", 0.0719, 0.0807, 0.8249], ["O", 0.6278, 0.5161, 0.9548], ["O", 0.5443, 0.1218, 0.8873], ["O", 0.1615, 0.6555, 0.4821], ["O", 0.8585, 0.9735, 0.5763]]}, "structure_after_r2scan": {"lattice_angstrom": [[11.81, 0.0, 0.0], [0.0, 11.81, 0.0], [0.0, 0.0, 32.528]], "sites_fractional": [["In", 0.0228, 0.0261, 0.4539], ["In", 0.2945, 0.2678, 0.4604], ["In", 0.0514, 0.5259, 0.4633], ["In", 0.267, 0.7689, 0.4489], ["In", 0.5071, 0.0166, 0.4596], ["In", 0.753, 0.2429, 0.4538], ["In", 0.5125, 0.4849, 0.4548], ["In", 0.7289, 0.7173, 0.4421], ["P", 0.1397, 0.377, 0.4152], ["P", 0.3824, 0.1294, 0.4089], ["P", 0.1288, 0.8862, 0.4074], ["P", 0.3836, 0.6205, 0.4114], ["P", 0.6369, 0.3742, 0.4063], ["P", 0.8759, 0.1236, 0.407], ["P", 0.6216, 0.8805, 0.4109], ["P", 0.8938, 0.6148, 0.4116], ["In", 0.0041, 0.2563, 0.3655], ["In", 0.2556, 0.007, 0.3626], ["In", 0.0023, 0.7535, 0.3642], ["In", 0.2518, 0.5019, 0.3644], ["In", 0.5045, 0.254, 0.3629], ["In", 0.7499, 0.9998, 0.3629], ["In", 0.4999, 0.7513, 0.3638], ["In", 0.7584, 0.5025, 0.3629], ["P", 0.125, 0.125, 0.3177], ["P", 0.375, 0.375, 0.3177], ["P", 0.125, 0.625, 0.3177], ["P", 0.375, 0.875, 0.3177], ["P", 0.625, 0.125, 0.3177], ["P", 0.875, 0.375, 0.3177], ["P", 0.625, 0.625, 0.3177], ["P", 0.875, 0.875, 0.3177], ["In", 0.0, 0.0, 0.2723], ["In", 0.25, 0.25, 0.2723], ["In", 0.0, 0.5, 0.2723], ["In", 0.25, 0.75, 0.2723], ["In", 0.5, 0.0, 0.2723], ["In", 0.75, 0.25, 0.2723], ["In", 0.5, 0.5, 0.2723], ["In", 0.75, 0.75, 0.2723], ["P", 0.125, 0.375, 0.2269], ["P", 0.375, 0.125, 0.2269], ["P", 0.125, 0.875, 0.2269], ["P", 0.375, 0.625, 0.2269], ["P", 0.625, 0.375, 0.2269], ["P", 0.875, 0.125, 0.2269], ["P", 0.625, 0.875, 0.2269], ["P", 0.875, 0.625, 0.2269], ["In", 0.0, 0.25, 0.1815], ["In", 0.25, 0.0, 0.1815], ["In", 0.0, 0.75, 0.1815], ["In", 0.25, 0.5, 0.1815], ["In", 0.5, 0.25, 0.1815], ["In", 0.75, 0.0, 0.1815], ["In", 0.5, 0.75, 0.1815], ["In", 0.75, 0.5, 0.1815], ["P", 0.125, 0.125, 0.1361], ["P", 0.375, 0.375, 0.1361], ["P", 0.125, 0.625, 0.1361], ["P", 0.375, 0.875, 0.1361], ["P", 0.625, 0.125, 0.1361], ["P", 0.875, 0.375, 0.1361], ["P", 0.625, 0.625, 0.1361], ["P", 0.875, 0.875, 0.1361], ["In", 0.0038, 0.9916, 0.0885], ["In", 0.2487, 0.2516, 0.0914], ["In", 0.9914, 0.5079, 0.0886], ["In", 0.2477, 0.7532, 0.0919], ["In", 0.4944, 0.0031, 0.0914], ["In", 0.7491, 0.2504, 0.0916], ["In", 0.5077, 0.4929, 0.0883], ["In", 0.7492, 0.7472, 0.088], ["P", 0.126, 0.3809, 0.0455], ["P", 0.3693, 0.1275, 0.0455], ["P", 0.1303, 0.866, 0.0405], ["P", 0.382, 0.6363, 0.0495], ["P", 0.617, 0.3477, 0.0416], ["P", 0.8661, 0.119, 0.0465], ["P", 0.6096, 0.8705, 0.0477], ["P", 0.8587, 0.6113, 0.0362], ["In", 0.0032, 0.2436, 0.0074], ["In", 0.2581, 0.0056, 0.9947], ["In", 0.9928, 0.7428, 0.9958], ["In", 0.2667, 0.5039, 0.0062], ["In", 0.4725, 0.2328, 0.9863], ["In", 0.7026, 0.0259, 0.0061], ["In", 0.4879, 0.7574, 0.9933], ["In", 0.7507, 0.4369, 0.9896], ["O", 0.204, 0.9494, 0.8302], ["O", 0.7108, 0.3073, 0.9319], ["O", 0.0522, 0.7833, 0.8701], ["Ta", 0.857, 0.2523, 0.9151], ["Ta", 0.8816, 0.6413, 0.6018], ["O", 0.4462, 0.341, 0.4842], ["O", 0.0471, 0.6437, 0.6033], ["O", 0.3562, 0.947, 0.7551], ["O", 0.3667, 0.8991, 0.4783], ["Ta", 0.3171, 0.1784, 0.6889], ["O", 0.6128, 0.1636, 0.4827], ["O", 0.8141, 0.3592, 0.4953], ["O", 0.533, 0.7964, 0.5353], ["O", 0.5711, 0.0853, 0.9679], ["O", 0.0553, 0.0346, 0.6575], ["O", 0.8389, 0.517, 0.5635], ["O", 0.1845, 0.9372, 0.9355], ["Ta", 0.238, 0.5611, 0.8917], ["Ta", 0.7485, 0.4087, 0.6533], ["O", 0.1794, 0.8428, 0.5254], ["Ta", 0.6074, 0.274, 0.8833], ["O", 0.7422, 0.7176, 0.578], ["O", 0.2945, 0.0038, 0.6752], ["O", 0.4829, 0.5364, 0.7926], ["O", 0.3415, 0.3345, 0.7853], ["O", 0.2951, 0.5708, 0.7348], ["Ta", 0.6278, 0.6851, 0.5354], ["O", 0.3759, 0.1078, 0.8155], ["O", 0.6975, 0.0543, 0.6363], ["Ta", 0.368, 0.4341, 0.8277], ["Ta", 0.2066, 0.709, 0.6351], ["Ta", 0.7154, 0.8348, 0.9222], ["O", 0.1314, 0.2219, 0.8291], ["O", 0.5646, 0.332, 0.7588], ["O", 0.5017, 0.3212, 0.9243], ["O", 0.0173, 0.6451, 0.9429], ["O", 0.5802, 0.1262, 0.5686], ["O", 0.407, 0.9047, 0.9682], ["O", 0.1016, 0.1103, 0.9791], ["O", 0.3551, 0.7799, 0.8093], ["O", 0.9576, 0.7505, 0.5482], ["O", 0.8939, 0.3776, 0.8782], ["O", 0.6396, 0.4777, 0.6221], ["Ta", 0.4556, 0.0104, 0.9272], ["O", 0.1742, 0.0635, 0.4954], ["Ta", 0.1904, 0.041, 0.6179], ["O", 0.4024, 0.5094, 0.886], ["Ta", 0.8457, 0.8686, 0.5346], ["O", 0.8273, 0.7244, 0.9082], ["O", 0.4286, 0.3134, 0.5663], ["O", 0.8773, 0.5812, 0.8476], ["O", 0.08, 0.5283, 0.8761], ["Ta", 0.3591, 0.4913, 0.6849], ["O", 0.2503, 0.7212, 0.8928], ["O", 0.3304, 0.7845, 0.6596], ["Ta", 0.6563, 0.0205, 0.8521], ["Ta", 0.0774, 0.2118, 0.5315], ["O", 0.804, 0.1859, 0.5554], ["O", 0.7204, 0.5276, 0.7886], ["O", 0.6863, 0.3968, 0.8567], ["Ta", 0.8235, 0.3584, 0.5525], ["O", 0.8458, 0.5492, 0.6458], ["O", 0.6593, 0.2724, 0.6651], ["O", 0.7688, 0.9132, 0.9652], ["O", 0.5826, 0.9241, 0.9014], ["O", 0.0286, 0.2432, 0.9007], ["O", 0.7461, 0.0126, 0.802], ["O", 0.406, 0.1042, 0.5113], ["O", 0.2221, 0.5098, 0.9435], ["Ta", 0.024, 0.0239, 0.9383], ["Ta", 0.7336, 0.0631, 0.5774], ["O", 0.7563, 0.759, 0.5025], ["O", 0.0561, 0.0055, 0.8795], ["O", 0.8344, 0.3322, 0.6156], ["O", 0.1663, 0.1654, 0.7127], ["O", 0.4213, 0.1619, 0.7362], ["Ta", 0.0632, 0.3554, 0.858], ["O", 0.6121, 0.1666, 0.8108], ["O", 0.4379, 0.7519, 0.7336], ["O", 0.925, 0.123, 0.8146], ["Ta", 0.5192, 0.4355, 0.585], ["O", 0.9829, 0.3993, 0.812], ["O", 0.9892, 0.1764, 0.4874], ["O", 0.4062, 0.406, 0.9863], ["O", 0.4614, 0.1629, 0.6586], ["O", 0.4823, 0.3218, 0.8428], ["O", 0.7374, 0.4435, 0.7118], ["O", 0.6179, 0.6119, 0.4788], ["Ta", 0.3784, 0.651, 0.774], ["O", 0.9269, 0.93, 0.4935], ["O", 0.6393, 0.3491, 0.553], ["O", 0.8878, 0.1081, 0.9412], ["Ta", 0.2755, 0.9669, 0.5211], ["Ta", 0.0333, 0.0723, 0.7186], ["Ta", 0.5132, 0.2173, 0.529], ["Ta", 0.3971, 0.8905, 0.702], ["O", 0.7057, 0.9622, 0.5332], ["O", 0.2409, 0.6803, 0.578], ["O", 0.8865, 0.7824, 0.6368], ["O", 0.0945, 0.7428, 0.6787], ["O", 0.0994, 0.1014, 0.5755], ["O", 0.4118, 0.625, 0.9582], ["O", 0.9674, 0.9211, 0.7117], ["O", 0.2843, 0.575, 0.8206], ["O", 0.2455, 0.1819, 0.6343], ["Ta", 0.3762, 0.9417, 0.8141], ["O", 0.057, 0.5427, 0.5266], ["O", 0.3014, 0.9915, 0.5785], ["O", 0.2388, 0.565, 0.6564], ["O", 0.5335, 0.941, 0.8231], ["O", 0.2323, 0.397, 0.8613], ["O", 0.3572, 0.9368, 0.8816], ["Ta", 0.1099, 0.6854, 0.5422], ["O", 0.9849, 0.324, 0.5533], ["O", 0.5289, 0.9621, 0.6898], ["O", 0.507, 0.5266, 0.7092], ["O", 0.3562, 0.1222, 0.9471], ["O", 0.2025, 0.2894, 0.5137], ["Ta", 0.7791, 0.1505, 0.7756], ["Ta", 0.9641, 0.663, 0.889], ["Ta", 0.0056, 0.8611, 0.6596], ["O", 0.6121, 0.7451, 0.9492], ["O", 0.8937, 0.3338, 0.9676], ["Ta", 0.4647, 0.2168, 0.789], ["O", 0.9047, 0.1508, 0.7331], ["O", 0.3194, 0.3432, 0.6942], ["O", 0.4256, 0.4694, 0.6317], ["O", 0.7911, 0.3024, 0.7913], ["Ta", 0.4759, 0.49, 0.9419], ["O", 0.7719, 0.9311, 0.8745], ["Ta", 0.618, 0.4711, 0.748], ["Ta", 0.8165, 0.4424, 0.8254], ["O", 0.9785, 0.8936, 0.9607], ["O", 0.6804, 0.126, 0.7293], ["Ta", 0.6074, 0.1226, 0.6766], ["O", 0.0896, 0.0262, 0.7699], ["Ta", 0.1947, 0.8732, 0.883], ["O", 0.5207, 0.5628, 0.5523], ["O", 0.1339, 0.8715, 0.6189], ["O", 0.7484, 0.1705, 0.8764], ["Ta", 0.069, 0.0795, 0.8245], ["O", 0.6247, 0.513, 0.9532], ["O", 0.5384, 0.1201, 0.8842], ["O", 0.156, 0.6681, 0.4815], ["O", 0.8665, 0.9626, 0.5828]]}, "definitions": "The barrier for holes is the channel's valence edge less the insulator's, and that for electrons is the insulator's conduction edge less the channel's. By our own rule, the glass's valence edge passes over one filled level for every 20 anions, which in oxides usually puts it 0.2 to 0.7 eV under the highest, and with nitrogen can put it further. Its conduction edge passes over up to as many empty levels that are spread over fewer than ten atoms.", "run_times": ["r²SCAN and HSE06 on the channel's crystal in our DFT code (8 atoms): 28 s on 16 vCPUs (AMD EPYC).", "melt, quench and vibrations of the glass with PET-MAD, 6 runs (98 atoms): 900 to 1,981 s each on 4 vCPUs (AMD EPYC, Intel Xeon).", "r²SCAN relaxation of the glass in our DFT code, 6 runs (98 atoms): 135 to 507 s each on 16 vCPUs (AMD EPYC, Intel Xeon).", "levels of the glass in our DFT code, once with HSE06 and twice with dielectric-dependent PBE0, 6 runs (98 atoms): 205 to 414 s each on 16 vCPUs (AMD EPYC).", "melt and quench of the insulator on the channel with PET-MAD, 10 runs (233 atoms): 892 to 2,651 s each on 16 vCPUs (AMD EPYC, Intel Xeon).", "r²SCAN relaxation of the stack in our DFT code, 10 runs (233 atoms): 179 to 417 s each on 16 vCPUs (AMD EPYC, Intel Xeon)."]}